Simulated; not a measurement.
{"formula": "NaBiCo2F8", "space_group": "Cmmm", "property": "relaxed structure and formation energy", "method": {"name": "r²SCAN+U (U = 2.3 eV on Co)", "program": "dft", "known_error": "On oxides and halides with a U in our tests, it missed measured formation enthalpies by 0.03 eV per atom and volumes by 1% on average. Its competing phases and elements may have used any of our builds. Put on one zero, their energies agreed within 0.13 meV per atom in nine of ten, but about one magnetic run in fifty ended in another state."}, "notes": ["A learned potential took the relaxation's first steps, and DFT finished it. No distortion of lower symmetry was looked for, except any that an order of spins or orbitals brings, so the crystal may be unstable against one.", "The values with spin–orbit coupling rest on a further run, with no atom moved and the spins started along c. All the others leave it out. In our tests on four compounds of Pb, formation energies lay 0.12 eV per atom below measured enthalpies on average without the coupling, and 0.03 below with it.", "The hull is built from a list of measured and predicted phases of these elements, in the same method. Most of those were relaxed by a learned potential and then loosely by DFT, which in a few left the potential's cell as it was.", "The energies of the metals with a U, and of O₂, F₂ and Cl₂, each have a shift that is fitted to measured formation enthalpies.", "In our tests on fluorides of Cr and Co, the method favoured the metal's higher valence by about 0.2 eV per metal atom, which bears on the energy above the hull.", "A label such as F1 counts that element's sites, in the structure's order.", "The formation energy is relative to bcc Na, rhombohedral Bi, Co's fitted energy and F₂'s fitted energy.", "Our list of phases has no other structure of this formula, so none was compared.", "Its gap is called direct or indirect in the zone of the magnetic cell, which is twice as large as the crystal's primitive cell and folds its bands.", "In our tests on five chlorides and bromides, the gap in r²SCAN with a U was up to 1.5 eV too narrow. We have tested no fluoride, whose gap may be several eV too narrow.", "With spin–orbit coupling a gap in r²SCAN+U is usually too narrow, so it needn't be nearer the real one than the gap without.", "r²SCAN+U can choose the wrong magnetic order, or give one to a crystal that really has none."], "caution": "Some of these results are doubtful; see the notes after them.", "structure": {"cell": {"a": 7.069, "b": 7.109, "c": 6.648}, "sites": [["Na", "2a", 0, 0, 0], ["Bi", "2d", 0, 0, 0.5], ["Co", "4l", 0, 0.5, 0.2354], ["F", "4i", 0, 0.3188, 0], ["F", "4j", 0, 0.3224, 0.5], ["F", "8o", 0.2154, 0, 0.2509]], "relaxed_in": "r²SCAN+U (U = 2.3 eV on Co)", "before_relaxation": {"source": "a calculated one from the Alexandria database", "space_group": "Cmmm", "cell": {"a": 7.15, "b": 7.214, "c": 6.728}, "sites": [["Na", "2a", 0, 0, 0], ["Bi", "2d", 0, 0, 0.5], ["Co", "4l", 0, 0.5, 0.2355], ["F", "4i", 0, 0.3207, 0], ["F", "4j", 0, 0.3207, 0.5], ["F", "8o", 0.2157, 0, 0.2529]]}}, "values": {"formation_energy_eV_per_atom": -2.498, "energy_above_hull_meV_per_atom": 72, "band_gap_eV": 3.87, "gap_is_direct": true, "least_direct_gap_eV": 3.87, "density_g_per_cm3": 4.99, "volume_Å3_per_atom": 13.92, "magnetic_order": "antiferromagnetic", "kind_of_order_is_decided_in_this_method": true, "net_moment_μB_per_formula_unit": 0.0, "formation_energy_with_spin_orbit_eV_per_atom": -2.448, "band_gap_with_spin_orbit_eV": 3.34, "dimensions_of_bonding": 3, "is_polar": false, "nearest_neighbours_Å": {"Co–F": 2.01, "Bi–F": 2.25, "Na–F": 2.26}, "neighbours": {"Na": "6 F (4 at 2.26 and 2 at 2.27 Å) [NaF₆ octahedron, angles 85 to 95°]", "Bi": "6 F (4 at 2.25 and 2 at 2.29 Å) [BiF₆ octahedron, angles 85 to 95°]", "Co": "6 F (2 at 2.01, 2 at 2.03 and 2 at 2.17 Å) [CoF₆ octahedron, angles 71 to 105°]", "F1": "2 Co at 2.03 Å (101° apart) and 1 Na at 2.27 Å", "F2": "2 Co at 2.17 Å and 1 Bi at 2.29 Å", "F3": "1 Co at 2.01 Å, 1 Bi at 2.25 Å and 1 Na at 2.26 Å"}, "shortest_distances_of_other_pairs_Å": {"Co–Co": 3.13, "Na–Bi": 3.32, "Na–Co": 3.87, "Bi–Co": 3.95}, "lowest_mixture_of_other_formulas": [{"formula": "CoF2", "space_group": "P4_2/mnm", "share_of_atoms": 0.5, "formation_energy_eV_per_atom": -2.363, "structure_is_from": "the Materials Project"}, {"formula": "NaBiF4", "space_group": "P3", "share_of_atoms": 0.5, "formation_energy_eV_per_atom": -2.777, "structure_is_from": "our own calculations"}], "energy_above_that_mixture_meV_per_atom": 72}, "notes_on_the_results": {"notes": ["Through its 6 F, Na shares edges with 2 Bi, and corners with 8 Co. Through its 6 F, Bi shares edges with 2 Na, and corners with 8 Co. Through its 6 F, Co shares edges with 2 Co, and corners with 4 Na and 4 Bi.", "Occupations of the d shells' natural orbitals, out of 1 for each spin, with U = 2.3 eV on Co: Co, majority 1.00 × 4, 0.99 and minority 1.00, 0.99, 0.09, 0.08, 0.03.", "The electrons with a U may settle in several states, and this is the lowest that a search found in this cell."]}, "run_times": {"relaxation_and_ground_state": ["The learned potential PET-OMat, first guess at the structure, which DFT may not use (12 atoms): 6 s on 4 vCPUs (AMD EPYC).", "r²SCAN+U single point, 16 runs: from 12 s (12 atoms, 72 k-points, light settings) to 37 s (24 atoms, 32 k-points, spin-polarised, light settings) on 4 vCPUs (Intel Xeon), summing to 5.5 min.", "r²SCAN+U single point, 7 runs (spin-polarised): from 4 s to 22 s (both of those: 24 atoms, 32 k-points, light settings) on 16 vCPUs, summing to 80 s.", "r²SCAN+U search for the lowest filling of the orbitals, 2 runs (spin-polarised, light settings): 24 s (24 atoms, 2×2×2 k-mesh) and 2.8 min (12 atoms, 3×3×3 k-mesh) on 4 vCPUs (Intel Xeon).", "r²SCAN+U relaxation (12 atoms, 72 k-points, spin-polarised, 6 steps): 21 s on 16 vCPUs (Intel Xeon).", "r²SCAN+U single point with band energies, 2 runs (24 atoms, 128 k-points, spin-polarised): 20 s (bands at 8 k-points) and 36 s (bands at 45 k-points) on 16 vCPUs (Intel Xeon).", "r²SCAN+U single point with band energies (24 atoms, 16 k-points, bands at 9 k-points, spin-polarised): 31 s on 4 vCPUs (Intel Xeon).", "r²SCAN+U+SOC single point with band energies, 2 runs (24 atoms, 16 k-points): 11 s (bands at 9 k-points) and 21 s (with a search for the band edges over many further k-points) on 16 vCPUs (AMD EPYC).", "Together these used 88 vCPU-minutes."]}}